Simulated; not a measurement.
{"formula": "Tl2AsCl5", "space_group": "I4mm", "property": "orbital make-up of the electronic states", "method": {"name": "r²SCAN+rVV10, with Löwdin's projections of the states", "program": "our DFT code", "known_error": "In our tests on 61 crystals, our DFT code and VASP agreed within 0.05 eV on a centre and 1 point on a share nine times in ten, but another choice of orbitals often changes a share by 10 to 60% of itself, and typically moves a centre by 0.1 eV, or by 0.3 for an early metal's d and 0.7 for a metal's p."}, "notes": ["Our DFT code projects the states on free atoms' orbitals, made orthogonal by Löwdin's method, and our own script averages over energy, so counts and shares are approximate.", "A shell's centre is the mean energy of the middle 80% of its filled states, over all its element's atoms, and its marks are the means around their 10% and 90% points. Its count includes its share of the bonds, so a formally empty shell has one too.", "Energies are from the valence-band top, and states are counted down to −17 eV. A shell may have gaps between its marks, so its centre is a mean and needn't be a level. Weight in a distant band can pull a mark far out, and the centre too.", "The shares of the highest filled and the lowest empty state are means over any states that are degenerate with them. Those within 0.3 eV can differ, since a flatter band nearby can outweigh that state.", "The rest of the states lies in shells that aren't named, such as most elements' outer s, or in no orbital, as between the atoms.", "These states are calculated without spin–orbit coupling, which would split Tl 6p.", "The remaining notes are on the crystal's structure and ground state.", "Without spin–orbit coupling, the gap in r²SCAN+rVV10 of a halide of Tl or Pb is typically about 10% too narrow."], "values": {"filled_shells": {"Tl 6s": {"electrons_per_atom": 2.0, "centre_eV": -3.06, "lower_mark_eV": -4.6, "upper_mark_eV": -0.6}, "Tl 6p": {"electrons_per_atom": 0.7, "centre_eV": null, "lower_mark_eV": null, "upper_mark_eV": -1.3}, "As 4s": {"electrons_per_atom": 1.9, "centre_eV": -9.21, "lower_mark_eV": -15.9, "upper_mark_eV": -0.5}, "As 4p": {"electrons_per_atom": 2.3, "centre_eV": null, "lower_mark_eV": null, "upper_mark_eV": -2.4}, "Cl 3p": {"electrons_per_atom": 5.4, "centre_eV": -2.03, "lower_mark_eV": -4.3, "upper_mark_eV": -0.7}}, "shares_within_0.3_eV_of_the_valence_band_top_percent": {"Cl 3p": 75, "As 4s": 13, "Tl 6s": 5, "As 4p": 5, "the rest": 1}, "shares_within_0.3_eV_of_the_conduction_band_bottom_percent": {"As 4p": 45, "Cl 3p": 25, "Tl 6p": 16, "As 4s": 3, "the rest": 11}, "shares_of_the_highest_filled_state_percent": {"Cl 3p": 66, "Tl 6s": 26, "As 4s": 6, "As 4p": 1, "the rest": 1}, "shares_of_the_lowest_empty_state_percent": {"As 4p": 49, "Cl 3p": 22, "Tl 6p": 14, "As 4s": 2, "the rest": 13}}, "structure": {"cell": {"a": 7.293, "c": 8.517}, "sites": [["Tl", "4b", 0, 0.5, 0], ["As", "2a", 0, 0, 0.2463], ["Cl", "2a", 0, 0, 0.5021], ["Cl", "8c", 0.2419, 0.2419, 0.2476]], "relaxed_in": "r²SCAN+rVV10", "starting_structure": "a calculated one from the Alexandria database"}, "ground_state": {"method": "r²SCAN+rVV10", "program": "our DFT code", "energy_above_hull_meV_per_atom": 25, "magnetic_order": "none"}, "notes_on_the_results": {"notes": ["Part of Tl 6p lies far down, among the s bands, which pull its lower mark down to −14.9 eV, and can pull its centre too, which comes out at −5.04 eV, so neither is given as a value.", "Part of As 4p lies far down, among the s bands, which pull its lower mark down to −14.5 eV, and can pull its centre too, which comes out at −5.17 eV, so neither is given as a value."]}, "run_times": {"this_property": ["Our DFT code, r²SCAN+rVV10 single point with density of states (8 atoms, 5×5×5 k-mesh, 11×11×11 k-mesh for the density of states): 28 s on 16 vCPUs (Intel Xeon)."]}}